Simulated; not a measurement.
{"formula": "La4Bi2S9", "space_group": "Pnma", "property": "point defect", "of": {"defect": "interstitial H"}, "method": {"name": "DD-RSH-CAM supercell at one k-point, with the atoms held where r²SCAN+rVV10 left them after a search in PBEsol, and corrected for its size", "program": "VASP 6.6.1, with our DFT code for the band gap and the permittivities, and pydefect 0.10.1 for the correction", "known_error": "Hydrogen's levels were 0.13 eV from measured ones on average in eight semiconductors."}, "notes": ["Charges from +1 to −1 were calculated, in a supercell of 180 atoms whose images lie 12.1 Å apart. There, at one mean-value k-point, away from Γ, VASP relaxed eleven defect structures with PBEsol, and then, with r²SCAN+rVV10, the best at each charge that the defect held. A relaxation stops, often at its first step in the second functional, once it is predicted to gain under 4 meV more in the first or 8 meV in the second, and that gain is counted. One that runs out of steps may have up to 50 meV left. The size correction (after Kumagai and Oba) uses a static permittivity of 23 to 30 by axis.", "The exact exchange is cut off at 10.2 Å, the radius of a sphere of the supercell's volume, but the nearest images lie only 12.1 Å apart. A bond's or an ion's electrons spread over an Å or two, so they partly exchange with their own copies, which lowers the valence band, and can put a level in DD-RSH-CAM too high in the gap by perhaps 0.2 eV.", "Only its likeliest places were calculated, so a lower one may have been missed."], "caution": "Some of these results are doubtful; see the notes after them.", "structure": {"cell": {"a": 28.467, "b": 4.025, "c": 12.907}, "sites": [["La", "4c", 0.0509, 0.25, 0.2444], ["La", "4c", 0.1866, 0.25, 0.1124], ["La", "4c", 0.3075, 0.25, 0.9319], ["La", "4c", 0.3206, 0.25, 0.2674], ["Bi", "4c", 0.0606, 0.25, 0.5742], ["Bi", "4c", 0.4344, 0.25, 0.4445], ["S", "4c", 0.1341, 0.25, 0.9013], ["S", "4c", 0.1453, 0.25, 0.322], ["S", "4c", 0.1574, 0.25, 0.598], ["S", "4c", 0.2558, 0.25, 0.7358], ["S", "4c", 0.2687, 0.25, 0.469], ["S", "4c", 0.3881, 0.25, 0.6286], ["S", "4c", 0.4396, 0.25, 0.2115], ["S", "4c", 0.4602, 0.25, 0.9049], ["S", "4c", 0.4987, 0.25, 0.6119]], "relaxed_in": "r²SCAN+rVV10", "starting_structure": "a calculated one from the Materials Project"}, "values": {"stable_charges": null, "transition_levels": null}, "ground_state": {"method": "r²SCAN+rVV10", "program": "our DFT code", "energy_above_hull_meV_per_atom": 13, "magnetic_order": "none"}, "notes_on_the_results": {"notes": ["VASP then ran DD-RSH-CAM on three of the defect's structures and on the perfect cell, with the atoms held. Those are the states that were stable in r²SCAN or might become so, and the hybrid hasn't tested any other charge. The valence-band top is the perfect cell's highest level, moved by r²SCAN's step from its k-point to the true top, and the gap of 1.8 eV is DD-RSH-CAM's by our DFT code. These values leave out spin–orbit coupling, which narrows the ground state's gap by 0.03 eV. DD-RSH-CAM's share of exact exchange falls from 100% at short range to 12% at long range, which is the inverse of the crystal's electronic permittivity, and is half way between at 0.4 Å.", "Its levels in DD-RSH-CAM aren't settled, since the exact exchange reaches too far for a supercell of this shape.", "Counting from the valence-band top, the study from r²SCAN+rVV10's energies, in HSE06's gap of 1.7 eV, has (+1/−1) at 0.93 eV. That puts (+1/−1) 0.78 eV below HSE06's conduction-band bottom.", "These further numbers aren't settled. By DD-RSH-CAM's own states, at +1, 0 and −1, (+1/−1) lies 0.61 eV below the conduction-band bottom.", "The remaining notes are on the crystal's structure and ground state.", "Spin–orbit coupling narrows the gap in r²SCAN+rVV10 little, if at all. In our tests on such compounds of Pb, Bi or Po, that gap was typically 20 to 30% narrower than HSE06's, which may itself be too wide."]}, "run_times": {"this_property": ["Our DFT code, r²SCAN DFPT permittivity and Born charges with their ground state (60 atoms, 16 k-points, further k-points of its own for the field's response): 2.7 min on 16 vCPUs (AMD EPYC).", "Our DFT code, RPA@r²SCAN dielectric matrix at one q-point with its ground state (60 atoms, 2 k-points, 6,170 empty bands, 100 eV screening cutoff): 38 min on 16 vCPUs (AMD EPYC).", "Our DFT code, DD-RSH-CAM single point (60 atoms, 6 k-points): 15 min on 32 vCPUs (Intel Xeon).", "Our DFT code, r²SCAN single point, 2 runs (60 atoms): 23 s (10 k-points) and 47 s (28 k-points) on 16 vCPUs (AMD EPYC).", "Our DFT code, r²SCAN single point with band energies, 2 runs (60 atoms, 10 k-points): 35 s (bands at 9 k-points) and 99 s (bands at 40 k-points) on 16 vCPUs (AMD EPYC).", "Our DFT code, HSE06 single point (60 atoms, 6 k-points): 12 min on 32 vCPUs (AMD EPYC).", "Our DFT code, r²SCAN single point with band energies (60 atoms, 21 k-points, bands at 4 k-points): 21 s on 16 vCPUs (AMD EPYC).", "Our DFT code, r²SCAN DFPT Γ-point phonons, permittivity and Born charges with their ground state (60 atoms, 16 k-points, further k-points of its own for the field's response): 15 min on 16 vCPUs (AMD EPYC).", "pydefect, finite-size charge corrections, 14 runs: 2 to 8 s each on 4 vCPUs (AMD EPYC), summing to 51 s.", "Its runs, timed or not, include those on the perfect crystal, and the semilocal search for the defect's structures."]}}